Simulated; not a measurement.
{"material": "amorphous SiO₂/largely crystalline HfO₂ with an oxide layer of 75% Ge and 25% Al", "family": "dipole layers between amorphous silica and largely crystalline hafnia", "design": {"dopant": "Ge", "codopant": "Al", "share": 25}, "added_cations_1e14_per_cm2": {"Al": 1.81, "Ge": 5.44}, "method": "Learned potentials made this structure. NEP89 quenched the two films, and PET-MAD relaxed them, and then, with every mass set to 25 u, melted the middle of the stack at 5000 K, held it at 3200 K for 4.5 ps, cooled it to 1400 K in 9 ps and then to 100 K, and relaxed it. r²SCAN at 500 eV (PAW, Γ point, dipole correction) then relaxed it for up to 12 steps, towards 0.12 eV/Å. Atoms tagged 0 stayed where the potentials put them, and those tagged 2 moved as one body. The undoped stacks' and crystalline oxides' values were calculated beforehand in the DFT code, with the same PAW files. A threshold shift is the vacuum step of a blank, which is the same stack with a layer of HfO₂, less this stack's.", "check_against_measurements": "This method missed its check: for six elements, differences between mean shifts were 0.32 V off, where 0.25 was allowed and predicting no change gives 0.44. That supports a large change's direction, and not its size. The other quantities are unchecked. Measured with Al alone, in other stacks: +40 mV for each 10¹⁴/cm² (Suarez-Segovia et al., IEEE Electron Device Letters), and +0.12 V for 0.56 nm of its oxide (Zheng et al., IEEE Transactions on Electron Devices, 2022). No measured shift was compared for Ge.", "limits": "There is no silicon channel, gate metal or fixed charge, and the layer was put at the interface by hand. The potentials have no explicit long-range electrostatics. PET-MAD's energies favour large dipoles more than r²SCAN's do, so it probably exaggerates differences between layers. The slab's free faces can set its gap. The melt's height is fixed by an assumed volume for each oxide, which the added thickness mostly repeats.", "note": "This is one small glass. Its step scatters from glass to glass by 0.6 to 1.2 V, depending on the layer, so only the mean of many is a prediction. A state's shares are as the DFT code divides it among the atoms, and another division would give other shares.", "zero_of_the_shifts": "The blank only adds HfO₂ to HfO₂, which should shift nothing, yet its vacuum step lies 0.26 ± 0.05 V from that of the stack with no layer, for an unknown cause. So the zero of these shifts is unsure by about that much, and those from the blank were mostly more negative than the measured ones.", "threshold_shift_of_all_cells_V": {"mean": 0.017, "standard_error": 0.077, "cells": 126, "mean_from_the_stack_with_no_layer": 0.277}, "r2SCAN": {"vacuum_step_hafnia_less_silica_eV": -2.129, "slab_gap_eV": 4.065, "highest_filled_state_shares": {"O": 0.96, "Si": 0.0, "Hf": 0.01, "Ge": 0.03, "Al": 0.0}, "lowest_empty_state_shares": {"O": 0.4, "Si": 0.0, "Hf": 0.6, "Ge": 0.0, "Al": 0.0}, "threshold_shift_V": 0.54, "largest_force_left_eV_per_angstrom": 0.111, "dopants": {"Al": {"effective_coordination_number": 3.9, "oxygen_bond_angstrom": 1.779, "share_of_its_oxygens_on_Si": 0.12, "share_of_its_oxygens_on_Hf": 0.75}, "Ge": {"effective_coordination_number": 4.09, "oxygen_bond_angstrom": 1.769, "share_of_its_oxygens_on_Si": 0.09, "share_of_its_oxygens_on_Hf": 0.78}}, "Si_O_Si_bridges": 46, "oxygens_on_one_Si": 4, "O_O_bonds": 0}, "structure_from_the_learned_potentials": {"cell_angstrom": [10.5, 10.5, 29.0], "elements": "O Si O O Si O O O O O O O Si Si O O Si Si O O Si O O O O O O Si Si O Si Si O Si Si Si O Si O O O Si Si O O O O O Si Si O O Si Si O O O O O O Si O O O O Si O O O O Si O O O O Hf O O Hf O O O O O O O Hf O O O O O O Hf O O O O Hf O O O Hf Hf O O Hf Hf O O O O O O O O Hf O Hf O Hf Hf O Hf O Hf O Hf O Hf Hf O Hf O O Hf O Hf Hf O O Hf O Hf Ge O O Al O O O Ge O O O O Al O Ge Ge O Ge O O O Ge O", "tags": "11101010001001110000010010011111101100010101111100010010000101001011001012222211221111222121212211221211112221111112122212222121211121212221121111111111111111111111111", "positions_angstrom": [[1.082, 6.594, 12.25], [1.627, 8.045, 11.81], [10.379, 1.966, 10.833], [10.174, 3.996, 5.244], [4.412, 0.692, 10.644], [6.128, 1.006, 5.722], [5.897, 1.239, 10.36], [4.032, 7.667, 8.346], [0.287, 7.834, 7.56], [8.171, 8.088, 7.91], [4.198, 0.394, 12.247], [9.475, 1.37, 5.636], [5.433, 10.312, 6.616], [3.465, 3.469, 9.438], [9.733, 8.491, 9.887], [8.782, 10.405, 11.439], [9.619, 8.668, 8.31], [2.504, 10.096, 6.878], [2.319, 4.42, 5.623], [2.261, 8.677, 6.076], [0.765, 8.012, 6.016], [6.801, 7.253, 9.9], [1.303, 0.606, 6.505], [10.314, 9.224, 5.405], [8.144, 7.911, 11.978], [5.412, 8.695, 6.299], [7.575, 3.194, 5.546], [1.82, 5.271, 12.781], [4.307, 9.359, 12.923], [4.611, 4.209, 10.344], [6.607, 7.49, 11.511], [8.826, 1.422, 10.887], [10.058, 4.309, 9.905], [4.936, 7.294, 7.041], [4.8, 4.897, 11.82], [0.592, 3.426, 10.776], [6.409, 2.52, 7.849], [6.594, 1.3, 8.91], [6.242, 6.45, 7.488], [1.956, 3.631, 9.945], [8.523, 5.543, 8.468], [9.326, 8.901, 11.404], [10.264, 0.127, 6.289], [8.149, 1.422, 9.405], [9.902, 5.861, 18.189], [4.409, 5.964, 15.475], [5.936, 6.059, 11.913], [5.594, 8.581, 12.218], [9.132, 2.937, 5.953], [0.816, 5.0, 5.876], [6.099, 10.469, 8.099], [2.181, 7.97, 10.271], [6.217, 2.586, 6.223], [9.75, 4.507, 8.342], [0.96, 3.998, 12.254], [9.269, 3.171, 7.557], [0.504, 5.069, 7.475], [4.152, 6.164, 6.165], [0.719, 6.55, 5.312], [4.294, 9.652, 10.123], [3.755, 4.588, 6.396], [3.315, 5.43, 12.192], [2.544, 9.824, 8.47], [3.454, 4.271, 7.959], [0.29, 8.926, 12.114], [7.463, 6.754, 8.481], [3.61, 1.823, 9.723], [7.933, 2.293, 11.942], [3.888, 0.28, 6.476], [4.923, 3.544, 5.897], [3.27, 8.696, 9.333], [9.679, 10.195, 7.752], [2.031, 2.557, 17.612], [2.878, 2.43, 21.736], [0.152, 2.421, 21.93], [4.282, 7.671, 22.226], [2.91, 0.672, 23.687], [8.161, 0.673, 23.687], [0.366, 4.103, 17.904], [4.338, 9.398, 14.538], [0.146, 5.918, 21.935], [8.156, 4.172, 23.701], [1.825, 5.688, 17.185], [3.784, 8.596, 17.706], [7.224, 6.56, 17.758], [2.148, 7.84, 15.83], [9.528, 4.168, 22.226], [2.906, 4.17, 23.696], [0.471, 0.666, 23.745], [4.634, 2.451, 18.429], [2.869, 5.915, 21.739], [4.273, 3.168, 15.765], [8.119, 5.916, 21.74], [8.292, 6.064, 19.543], [8.128, 2.432, 21.74], [0.152, 9.416, 21.927], [6.923, 4.084, 19.146], [4.026, 7.669, 20.061], [1.619, 2.42, 23.318], [8.158, 7.669, 23.691], [9.818, 2.105, 13.767], [5.717, 7.676, 23.756], [5.444, 7.548, 18.446], [10.378, 0.474, 18.316], [1.658, 4.15, 19.548], [9.265, 4.269, 20.158], [4.282, 4.172, 22.225], [6.87, 2.424, 23.323], [5.398, 9.42, 21.934], [9.713, 2.454, 18.366], [9.28, 0.589, 20.095], [1.591, 7.415, 19.294], [4.505, 5.657, 18.357], [4.081, 4.088, 20.194], [3.554, 0.409, 16.747], [0.467, 7.669, 23.75], [5.693, 4.332, 14.849], [5.722, 0.672, 23.748], [9.534, 7.667, 22.223], [5.714, 4.172, 23.754], [7.781, 9.394, 19.722], [4.287, 0.674, 22.222], [2.906, 7.669, 23.693], [6.866, 5.921, 23.326], [5.403, 2.425, 21.933], [8.188, 2.555, 19.69], [5.395, 5.924, 21.939], [2.64, 9.27, 19.35], [2.876, 9.419, 21.737], [2.819, 5.85, 19.61], [0.572, 7.443, 17.352], [9.493, 7.481, 16.134], [1.618, 9.416, 23.318], [7.131, 5.792, 15.094], [8.128, 9.419, 21.738], [2.808, 2.319, 19.542], [0.464, 4.168, 23.752], [9.538, 0.668, 22.22], [6.868, 9.421, 23.32], [1.566, 0.665, 19.574], [4.074, 0.456, 19.782], [1.614, 5.916, 23.322], [6.797, 1.037, 19.741], [7.761, 10.372, 16.164], [8.057, 1.998, 13.666], [6.948, 8.569, 16.027], [6.03, 9.501, 18.601], [5.224, 4.088, 18.849], [6.747, 7.526, 19.975], [10.49, 3.642, 16.048], [9.842, 0.8, 16.283], [2.723, 6.119, 15.633], [2.894, 8.583, 12.638], [6.468, 1.038, 17.049], [1.815, 1.696, 15.005], [8.773, 9.737, 17.988], [3.451, 9.245, 16.033], [1.09, 9.37, 17.858], [5.49, 0.778, 18.533], [7.782, 7.018, 16.09], [9.234, 7.786, 20.056], [3.068, 2.013, 16.202], [7.687, 0.406, 14.29], [7.226, 3.075, 14.727], [5.209, 3.91, 13.015], [0.125, 2.091, 15.275], [1.835, 5.248, 14.406]]}, "structure_after_r2SCAN": {"cell_angstrom": [10.5, 10.5, 29.0], "elements": "O Si O O Si O O O O O O O Si Si O O Si Si O O Si O O O O O O Si Si O Si Si O Si Si Si O Si O O O Si Si O O O O O Si Si O O Si Si O O O O O O Si O O O O Si O O O O Si O O O O Hf O O Hf O O O O O O O Hf O O O O O O Hf O O O O Hf O O O Hf Hf O O Hf Hf O O O O O O O O Hf O Hf O Hf Hf O Hf O Hf O Hf O Hf Hf O Hf O O Hf O Hf Hf O O Hf O Hf Ge O O Al O O O Ge O O O O Al O Ge Ge O Ge O O O Ge O", "tags": "11101010001001110000010010011111101100010101111100010010000101001011001012222211221111222121212211221211112221111112122212222121211121212221121111111111111111111111111", "positions_angstrom": [[1.287, 6.55, 12.362], [1.729, 8.011, 11.855], [10.472, 1.943, 10.728], [10.174, 3.996, 5.244], [4.445, 0.696, 10.644], [6.128, 1.006, 5.722], [5.932, 1.241, 10.371], [4.032, 7.667, 8.346], [0.287, 7.834, 7.56], [8.171, 8.088, 7.91], [4.294, 0.382, 12.25], [9.475, 1.37, 5.636], [5.433, 10.312, 6.616], [3.518, 3.472, 9.418], [9.8, 8.416, 9.873], [8.914, 10.35, 11.345], [9.619, 8.668, 8.31], [2.504, 10.096, 6.878], [2.319, 4.42, 5.623], [2.261, 8.677, 6.076], [0.765, 8.012, 6.016], [6.826, 7.238, 9.893], [1.303, 0.606, 6.505], [10.314, 9.224, 5.405], [8.227, 7.864, 11.972], [5.412, 8.695, 6.299], [7.575, 3.194, 5.546], [1.989, 5.169, 12.774], [4.438, 9.329, 12.85], [4.728, 4.194, 10.257], [6.698, 7.443, 11.495], [8.931, 1.369, 10.805], [10.098, 4.313, 9.903], [4.936, 7.294, 7.041], [4.968, 4.803, 11.753], [0.652, 3.424, 10.747], [6.409, 2.52, 7.849], [6.594, 1.3, 8.91], [6.242, 6.45, 7.488], [2.025, 3.662, 9.953], [8.523, 5.543, 8.468], [9.416, 8.835, 11.385], [10.264, 0.127, 6.289], [8.164, 1.406, 9.378], [10.532, 5.581, 18.033], [4.882, 5.725, 15.277], [6.05, 6.008, 11.918], [5.677, 8.556, 12.094], [9.132, 2.937, 5.953], [0.816, 5.0, 5.876], [6.099, 10.469, 8.099], [2.241, 7.945, 10.305], [6.217, 2.586, 6.223], [9.75, 4.507, 8.342], [1.03, 3.974, 12.237], [9.269, 3.171, 7.557], [0.504, 5.069, 7.475], [4.152, 6.164, 6.165], [0.719, 6.55, 5.312], [4.3, 9.664, 10.118], [3.755, 4.588, 6.396], [3.482, 5.282, 12.178], [2.544, 9.824, 8.47], [3.454, 4.271, 7.959], [0.355, 8.835, 12.139], [7.463, 6.754, 8.481], [3.641, 1.827, 9.735], [8.118, 2.17, 11.97], [3.888, 0.28, 6.476], [4.923, 3.544, 5.897], [3.28, 8.701, 9.33], [9.679, 10.195, 7.752], [2.607, 2.334, 17.463], [3.607, 2.102, 21.529], [0.881, 2.093, 21.724], [5.011, 7.343, 22.019], [3.639, 0.344, 23.48], [8.891, 0.345, 23.481], [0.975, 3.795, 17.859], [4.668, 9.263, 14.436], [0.875, 5.59, 21.728], [8.885, 3.844, 23.495], [2.451, 5.405, 17.128], [4.425, 8.322, 17.512], [7.867, 6.052, 17.551], [2.637, 7.558, 15.736], [10.258, 3.84, 22.02], [3.635, 3.842, 23.49], [1.2, 0.338, 23.539], [5.319, 2.136, 18.244], [3.599, 5.587, 21.532], [4.693, 2.924, 15.588], [8.848, 5.588, 21.534], [8.941, 5.72, 19.343], [8.858, 2.104, 21.534], [0.882, 9.088, 21.72], [7.606, 3.754, 19.01], [4.743, 7.341, 19.832], [2.349, 2.092, 23.112], [8.888, 7.341, 23.485], [10.151, 1.93, 13.695], [6.447, 7.348, 23.549], [6.151, 7.258, 18.13], [11.038, 0.149, 18.136], [2.356, 3.852, 19.434], [10.012, 3.937, 19.925], [5.011, 3.844, 22.019], [7.6, 2.096, 23.116], [6.128, 9.092, 21.728], [10.383, 2.099, 18.222], [9.98, 0.235, 19.91], [2.271, 7.125, 19.159], [5.207, 5.348, 18.117], [4.797, 3.802, 19.986], [3.892, 0.154, 16.624], [1.197, 7.341, 23.544], [6.096, 4.081, 14.644], [6.451, 0.344, 23.542], [10.263, 7.339, 22.016], [6.444, 3.844, 23.548], [8.46, 9.048, 19.548], [5.017, 0.346, 22.016], [3.636, 7.341, 23.487], [7.595, 5.593, 23.12], [6.132, 2.097, 21.726], [8.868, 2.234, 19.506], [6.124, 5.596, 21.733], [3.318, 8.946, 19.184], [3.606, 9.091, 21.531], [3.526, 5.554, 19.373], [1.117, 7.163, 17.241], [10.031, 7.186, 15.96], [2.348, 9.088, 23.112], [7.632, 5.491, 14.84], [8.858, 9.091, 21.532], [3.483, 2.022, 19.339], [1.194, 3.84, 23.546], [10.268, 0.34, 22.014], [7.598, 9.093, 23.114], [2.259, 0.366, 19.375], [4.765, 0.176, 19.656], [2.344, 5.588, 23.116], [7.505, 0.73, 19.593], [8.344, 9.944, 16.039], [8.403, 1.708, 13.633], [7.401, 8.133, 16.111], [6.652, 9.198, 18.55], [5.917, 3.785, 18.63], [7.439, 7.177, 19.699], [10.979, 3.378, 16.006], [10.38, 0.492, 16.131], [3.208, 5.845, 15.514], [2.982, 8.609, 12.663], [7.088, 0.634, 16.901], [2.238, 1.5, 14.801], [9.438, 9.364, 17.815], [3.869, 9.0, 15.94], [1.726, 9.046, 17.717], [6.173, 0.478, 18.436], [8.356, 6.611, 15.907], [9.92, 7.457, 19.852], [3.507, 1.744, 15.993], [8.175, 0.062, 14.203], [7.518, 2.716, 14.706], [5.493, 3.738, 12.836], [0.552, 1.867, 15.151], [2.137, 5.054, 14.393]]}, "run_times": ["melt and quench of 2 cells with the learned potential PET-MAD, 64 runs (167 atoms): 1,915 to 5,042 s each on 4 vCPUs (AMD EPYC, Intel Xeon).", "r²SCAN relaxation, 128 runs (167 atoms): 102 to 1,306 s each on 16 vCPUs (AMD EPYC, Intel Xeon).", "HSE06 single point, 4 runs (167 atoms): 376 to 426 s each on 16 vCPUs (AMD EPYC)."]}